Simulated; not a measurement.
{"formula": "Y6Ge3TeS2", "space_group": "C2/m", "property": "plasma frequency and Fermi velocity", "method": {"name": "r²SCAN+rVV10", "program": "The DFT code and BoltzTraP2 26.3.1", "known_error": "In our tests on 28 metals, its plasma frequencies missed the measured ones by 13% in the median and were mostly too high, most of all in the magnets Fe and FeSn, at 1.7 and 2.6 times the measured."}, "notes": ["BoltzTraP2 interpolated the bands from 4521 irreducible k-points. The sums over the Fermi surface are at 300 K, without spin–orbit coupling. The plasma frequency is Drude's, unscreened. All electrons are taken to have one mean free path λ, which isn't calculated. Correlations that make electrons heavier are left out."], "structure": {"cell": {"a": 17.967, "b": 4.108, "c": 8.281, "beta": 103.54}, "sites": [["Y", "4i", 0.1663, 0, 0.0866], ["Y", "4i", 0.1749, 0, 0.5841], ["Y", "4i", 0.4992, 0, 0.2303], ["Ge", "2a", 0, 0, 0], ["Ge", "4i", 0.3355, 0, 0.6692], ["Te", "2c", 0, 0, 0.5], ["S", "4i", 0.3313, 0, 0.1637]], "relaxed_in": "r²SCAN+rVV10", "starting_structure": "a calculated one from the Alexandria database"}, "values": {"plasma_frequency_eV": 2.1, "rms_fermi_velocity_1e5_m_per_s": 5.32, "resistivity_times_mean_free_path_1e-16_ohm_m2": 62.2, "lowest_plasma_frequency_eV": 1.89, "highest_plasma_frequency_eV": 2.23, "resistivity_times_mean_free_path_along_best_axis_1e-16_ohm_m2": 56.0, "resistivity_times_mean_free_path_along_worst_axis_1e-16_ohm_m2": 74.9}, "ground_state": {"method": "r²SCAN+rVV10", "program": "dft", "energy_above_hull_meV_per_atom": 54, "magnetic_order": "none"}, "notes_on_the_results": {"notes": ["The plasma frequency is 2.23 eV at 12° from [101], 2.16 along b and 1.89 at 25° from c, with a root mean square of 2.10. On their own k-mesh, these sums have 0.15 states per eV and atom at the Fermi level.", "The resistivity times λ is 56.0 × 10⁻¹⁶ Ω m² at 13° from [101], 58.7 along b and 74.9 at 26° from c, with a harmonic mean of 62.2."]}, "run_times": {"this_property": ["r²SCAN+rVV10 single point with band energies, 11 runs (12 atoms, 160 k-points): from 16 s (bands at 85 k-points) to 63 s (bands at 1,453 k-points) on 16 vCPUs (AMD EPYC), summing to 6.3 min.", "BoltzTraP2, band interpolation and Boltzmann transport, 4 runs (12 atoms, 7 bands): from 3 s (205 irreducible k-points) to 12 s (1,453 irreducible k-points) on 4 vCPUs (AMD EPYC), summing to 22 s.", "BoltzTraP2, band interpolation and Boltzmann transport (12 atoms, 7 bands, 4,521 irreducible k-points): 41 s on 32 vCPUs (AMD EPYC).", "Together these used 2.1 vCPU-hours."]}}